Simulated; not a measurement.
{"formula": "Ca3SbP", "space_group": "Pmma", "property": "optical response and colour of a metal", "method": {"name": "r²SCAN+rVV10", "program": "dft", "known_error": "In our tests on 21 metals, its reflectance near 633 nm missed the measured one by 4 percentage points in the median, but by 19 to 28 in copper, TiN and AuAl₂, and in an earlier test by 38 in VN."}, "notes": ["The spectrum is that of independent particles, without local fields or spin–orbit coupling. The free electrons' damping isn't calculated, but taken as 0.1 eV. The transitions between bands are smeared by 0.1 eV, and their lifetimes, which would smooth peaks and dips, are left out.", "A reflectance is a flat surface's at normal incidence, and the colour is that of its mirror reflection in daylight. They and ε are means over polarisations. The film is free-standing and has that mean ε, and the sunlight is AM1.5G. The sphere is far smaller than the wavelength, and a value for a range is a mean over photon energy."], "caution": "Some of these results are doubtful; see the notes after them.", "values": {"unscreened_plasma_energy_of_free_electrons_eV": null, "polarisation_of_plasmon_and_onset": "none, as they are those of the mean ε", "lowest_plasmon_eV": null, "interband_onset_eV": 1.28, "reflectance_percent": {"450 nm": 38, "550 nm": 37, "633 nm": 33, "650 nm": 33}, "permittivity_at_633_nm": {"ε1": 13, "ε2": 3.1}, "interband_ε2": {"0.5 eV": 0.18, "0.75 eV": 0.16, "1 eV": 0.2, "1.25 eV": 0.87, "1.5 eV": 1.8, "2 eV": 3.5, "3 eV": 9.4, "5 eV": 7.2}, "colour_CIELAB": {"L*": 67, "a*": -2, "b*": -1, "C*": 2}, "sunlight_absorbed_by_an_opaque_piece_percent": 68, "daylight_through_a_10_nm_film_percent": 43, "width_of_hyperbolic_range_eV": 0.0, "absorption_of_a_small_sphere_in_water_um2_per_um3": {"400 to 700 nm": 7.6, "700 to 1350 nm": 0.82}, "mean_interband_ε2_from_800_to_2500_nm": 0.61}, "structure": {"cell": {"a": 6.565, "b": 5.324, "c": 8.377}, "sites": [["Ca", "2a", 0, 0, 0], ["Ca", "2e", 0.25, 0, 0.3771], ["Ca", "2f", 0.25, 0.5, 0.7659], ["Sb", "2f", 0.25, 0.5, 0.162], ["P", "2e", 0.25, 0, 0.7061]], "relaxed_in": "r²SCAN+rVV10", "starting_structure": "a calculated one from the Alexandria database"}, "ground_state": {"method": "r²SCAN+rVV10", "program": "dft", "energy_above_hull_meV_per_atom": 57, "magnetic_order": "none"}, "notes_on_the_results": {"notes": ["In this method it is a semimetal, whose few free carriers depend on how the Fermi level is smeared. Their plasma energy comes out about 0.4 eV (0.5 along a, 0.5 along b and 0.2 along c), which is too rough to count as a value, and the plasmon gets none either.", "Up to 8 eV, the mean ε₂ of the transitions between bands has a local peak of 13 at 3.5 eV. It first reaches 1 at 1.28 eV.", "At 633 nm, depending on the polarisation, it reflects 34% along a, 31% along b and 36% along c, a contrast of 5 points.", "The absorption of a small sphere of it in water has no strong, clear peak between 0.5 and 5 eV, but rises to 66 μm² per μm³ by 5 eV. The sphere's plasmon needs ε₁ near −3.5 and a small ε₂.", "From 4.56 eV to 4.94 eV, ε₁ is negative for one polarisation and positive for another, and that is the widest of several such stretches. But to count as hyperbolic it has to be larger in size than ε₂ in both, and no such range is 0.05 eV wide. Within that stretch it comes nearest at 4.79 eV, where ε is −1.3 + 8.1i along a, −0.58 + 8.3i along b and 1.4 + 8.5i along c.", "The remaining notes are on the crystal's structure and ground state.", "The crystal lies 57 meV per atom above another structure of this formula, one from Alexandria in space group Pnma.", "The ground state's bands, in r²SCAN+rVV10, touch or overlap only slightly, and that functional can close a real gap."]}, "run_times": {"this_property": ["r²SCAN+rVV10 single point with independent-particle optics (10 atoms, 200 k-points, 100-point k-mesh for the optics, 160 bands, k·p interpolation between the k-points): 2.2 min on 4 vCPUs (Intel Xeon)."]}}